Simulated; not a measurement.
{"formula": "ScTi5Co6", "space_group": "Immm", "property": "magnetocrystalline anisotropy and orbital moments", "method": {"name": "r²SCAN with spin–orbit coupling, in the projected form, by second variation, summed by tetrahedra, without the spins' canting", "program": "dft", "known_error": "On 20 ferromagnetic metals in our tests, given their measured structures and orders, it had the measured easy direction for 16 and the anisotropy constant within a factor of two for 10, but another order can reverse its sign. r²SCAN has no unique form for spins that can tilt. On 60 random magnets with small cells, in the DFT code but with smearing, older PAW data and coarser k-meshes, the spin–orbit part in its multicollinear form, which we trust less, differed from the projected form's by a median of 21%, and had the other sign for 6."}, "notes": ["The anisotropy field is 2K/M, the magnetic hardness is √(K/μ₀M²), and the bound on the energy product is for a coercivity as large as that field.", "The anisotropy is for 0 K, and includes the dipolar energy. We haven't tested the orbital moments against measurements.", "An element's sites are numbered as they come in the structure.", "The remaining notes are on the crystal's structure and ground state.", "r²SCAN puts the magnetic metals Cr, Fe and Co too low in energy beside many of their compounds, so one that has been made can seem unstable, most of all where that element is among its competing phases.", "r²SCAN can give a metal moments that are too large, or that the real one lacks, and can choose the wrong order."], "values": {"anisotropy_constant_MJ_per_m3": 0.0059, "anisotropy_energy_meV_per_magnetic_atom": 0.001, "easy_axis": "c", "hard_axis": "b", "direction_is_clear_of_the_k_point_error": true, "anisotropy_field_T": 0.045, "magnetic_hardness_parameter": 0.26, "bound_on_the_energy_product_kJ_per_m3": 10, "spin_magnetisation_T": 0.33, "orbital_moments_μB": {"spins along c": {"Sc": -0.008, "Ti1": -0.015, "Ti2": -0.014, "Ti3": -0.014, "Co1": 0.043, "Co2": 0.044}, "spins along a": {"Sc": -0.008, "Ti1": -0.013, "Ti2": -0.013, "Ti3": -0.014, "Co1": 0.044, "Co2": 0.043}}}, "structure": {"cell": {"a": 4.258, "b": 6.042, "c": 12.779}, "sites": [["Sc", "2a", 0, 0, 0], ["Ti", "2d", 0.5, 0, 0.5], ["Ti", "4i", 0, 0, 0.3333], ["Ti", "4j", 0.5, 0, 0.1676], ["Co", "4h", 0, 0.238, 0.5], ["Co", "8l", 0, 0.2559, 0.1709]], "relaxed_in": "r²SCAN", "starting_structure": "a calculated one from the Alexandria database"}, "ground_state": {"method": "r²SCAN", "program": "dft", "energy_above_hull_meV_per_atom": 12, "magnetic_order": "ferromagnetic"}, "notes_on_the_results": {"notes": ["Spin–orbit coupling is added to the collinear state by second variation. In r²SCAN the spin moments within atomic spheres are Sc −0.23, Ti1 −0.36, Ti2 −0.34, Ti3 −0.33, Co1 1.38, Co2 1.40 μB. The magnetic atoms are taken to be those of Co1 and Co2.", "The easiest direction is c. Spins along a cost 0.0010 meV per magnetic atom more, and along b, the hardest, 0.0043. The barrier between the first two is K = 0.0059 MJ/m³, to within about 0.0016 from the k-points and how they are summed.", "In meV per magnetic atom, the energy along a less that along c is made of +0.0010 from spin–orbit coupling in second variation with smearing, +0.0000 from removing the smearing and +0.0000 from the dipolar fields between the atoms (without a sample's shape). Half the change in each element's spin–orbit energy is Sc +0.0000, Ti +0.0002, Co +0.0008. That splits what two elements cause together equally between them, and would add up to the first part if second order were exact.", "Orbital moments are means over a site's atoms, projected on orthogonalised (Löwdin) atomic orbitals, in second variation, and positive where parallel to the atom's spin.", "The dipolar part is summed over the spin density of the run without spin–orbit coupling. It leaves out each atom's field on itself, taking an atom to be all the points that lie nearest to it. With touching spheres as the atoms, it would be −0.0001 meV per magnetic atom, in place of +0.0000.", "In its projected form, r²SCAN sees the spin density only along the direction that is being tested, so a tilt of the spins away from that direction has no exchange field. Symmetry lets the spins cant when they lie along some of these directions. The projected form leaves out the energy of that canting, which can exceed the whole anisotropy, and reverse its sign.", "The finest k-mesh has 1,944 points. The directions' energies are summed on it by tetrahedra, which have no smearing but converge more slowly with the k-mesh. The density, the spin and orbital moments and the elements' shares have a Gaussian smearing of 0.1 eV. The PAW data and the cutoff, of 561 eV, are the defaults of the DFT code."]}, "run_times": {"this_property": ["r²SCAN single point (12 atoms, 243 k-points, spin-polarised): 58 s on 4 vCPUs (Intel Xeon).", "NumPy and SciPy, dipolar sum over the spin density: 11 s on 4 vCPUs (Intel Xeon).", "r²SCAN single point with force-theorem magnetic anisotropy, continued from the converged state (12 atoms, 243 k-points, 1,944-point k-mesh for the non-self-consistent bands, spin-polarised): 11 min on 4 vCPUs (Intel Xeon).", "Together these used 49 vCPU-minutes."]}}